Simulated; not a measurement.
{"formula": "LaCuSi", "space_group": "P6_3/mmc", "property": "surface energy and work function", "of": {"face": "(0 0 0 1)", "terminations": ["La, with CuSi at 2.10 Å beneath it as cut", "CuSi, with La at 2.10 Å beneath it as cut"]}, "method": {"name": "r²SCAN on a slab", "program": "our DFT code", "known_error": "In our r²SCAN tests, work functions were 0.2 eV too low on average and up to 0.7 (37 faces of 16 crystals), and five elements' mean surface energies within 21% of measurement; compounds' are untested."}, "notes": ["The surface stress is rough: in our test on one face of a metal, it went from 0.8 to 1.9 N/m with the mesh and the thickness.", "The cut breaks 19.5 La–Cu (3.21 Å) and 19.5 La–Si (3.21 Å) bonds per nm², for the two new faces together.", "The slab's two sides differ, so its energy and stress are their means, and any pair of numbers is in the order of the terminations.", "The slab is bare and stoichiometric. A learned potential (PET-OMat) chose its cut and starting positions, from which r²SCAN relaxed it, with its middle held. A reconstruction may have been missed, and no other thickness was tried."], "values": {"mean_surface_energy_J_per_m2": 1.64, "work_function_eV": [3.24, 5.05], "mean_tensile_surface_stress_averaged_over_directions_N_per_m": 2.1, "outer_atoms_move_out_from_slab_middle_A": [{"La": -0.09}, {"Cu": 0.06, "Si": -0.1}]}, "structure": {"cell": {"a": 4.215, "c": 8.391}, "sites": [["La", "2a", 0, 0, 0], ["Cu", "2c", "1/3", "2/3", 0.25], ["Si", "2d", "1/3", "2/3", 0.75]], "relaxed_in": "r²SCAN", "starting_structure": "a measured one from the Crystallography Open Database", "slab": {"atoms": 12, "thickness_A": 16.8, "surface_cell": {"a": 4.21, "b": 4.21, "gamma": 120.0}}}, "ground_state": {"method": "r²SCAN", "program": "our DFT code", "energy_above_hull_meV_per_atom": 0, "magnetic_order": "none"}, "notes_on_the_results": {"notes": ["Another cut of this face gives 1.4 J/m².", "The remaining notes are on the crystal's structure and ground state.", "An estimate puts this formula's other structure higher. It rests on a stored DFT result in VASP's r²SCAN, shifted by a fit to the scale of our DFT code's r²SCAN. Only the shift depends on a structure that a learned potential relaxed."]}, "run_times": {"this_property": ["The learned potential PET-OMat, first guess at the structure, which DFT may not use (6 atoms): 10 s on 4 vCPUs (AMD EPYC).", "The learned potential PET-OMat, screening and relaxations of candidate slabs, 3 runs (at most 112 atoms): from 25 s (1 face) to 4.3 min (13 faces) on 16 vCPUs, summing to 5.5 min.", "Our DFT code, r²SCAN relaxation in a fixed cell, 4 runs (cell with vacuum): from 16 s (12 atoms, 81 k-points, 6 steps) to 71 s (24 atoms, 45 k-points, 6 steps) on 16 vCPUs (AMD EPYC), summing to 2.9 min.", "Our DFT code, r²SCAN single point, 4 runs: from 22 s (12 atoms, 832 k-points) to 72 s (24 atoms, 91 k-points, cell with vacuum) on 16 vCPUs (AMD EPYC), summing to 2.9 min.", "Our DFT code, r²SCAN single point, 4 runs: from 14 s (6 atoms, 1,352 k-points) to 81 s (6 atoms, 1,560 k-points) on 4 vCPUs (AMD EPYC), summing to 3.0 min.", "Together these used 3.2 vCPU-hours.", "These runs were for 4 cuts of its faces together."]}}